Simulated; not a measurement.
{"formula": "YZn11", "space_group": "I4_1/amd", "property": "electric field gradients and quadrupole couplings", "method": {"name": "r²SCAN", "program": "dft", "known_error": "In our tests on 74 crystals, 83 quadrupole couplings of various elements lay typically 10% from the measured ones, and within 25% four times in five, though small ones can be far off."}, "notes": ["The gradients are for atoms at rest. Vzz is the tensor's principal value of largest size. A coupling is the size of eQVzz/h, for the isotope's tabulated quadrupole moment Q (Stone, IAEA, INDC(NDS)-0833, 2021). A site's number counts its element's sites in the structure's order."], "caution": "Some of these results are doubtful; see the notes after them.", "values": {"sites": {"Y": {"Vzz_1e21_V_per_m2": -0.39, "asymmetry": 0.0}, "Zn1": {"Vzz_1e21_V_per_m2": -1.25, "asymmetry": 0.0, "Vzz_axis": "along c", "isotope": "67Zn", "quadrupole_coupling_size_MHz": 3.68, "highest_NQR_line_MHz": 1.1}, "Zn2": {"Vzz_1e21_V_per_m2": 3.08, "asymmetry": 0.78, "Vzz_axis": "towards a neighbouring Zn", "isotope": "67Zn", "quadrupole_coupling_size_MHz": 9.08, "highest_NQR_line_MHz": 2.49}, "Zn3": {"Vzz_1e21_V_per_m2": -1.97, "asymmetry": 0.98, "isotope": "67Zn", "quadrupole_coupling_size_MHz": 5.8, "highest_NQR_line_MHz": 1.54}}}, "structure": {"origin_choice": 2, "cell": {"a": 10.43, "c": 6.707}, "sites": [["Y", "4a", 0, 0.75, 0.125], ["Zn", "4b", 0, 0.25, 0.375], ["Zn", "8d", 0, 0, 0.5], ["Zn", "32i", 0.1216, 0.045, 0.1768]], "relaxed_in": "r²SCAN", "starting_structure": "a calculated one from the Open Quantum Materials Database"}, "ground_state": {"method": "r²SCAN", "program": "dft", "energy_above_hull_meV_per_atom": 0, "magnetic_order": "none"}, "notes_on_the_results": {"notes": ["At Y, a coarser mesh of k-points may change the gradient by up to a quarter, or by 0.04 × 10²¹ V/m² where it is small.", "Where the asymmetry is near 1, Vzz's sign and axis say little."]}, "run_times": {"this_property": ["r²SCAN single point with electric field gradients, 2 runs (24 atoms): 33 s (256 k-points) and 37 s (500 k-points) on 16 vCPUs (Intel Xeon)."]}}